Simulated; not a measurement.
{"formula": "Si2CN4", "space_group": "Aea2", "property": "a dopant's or impurity's charge states, levels and formation energy", "of": {"defect": "Br on N's site", "site": ["N", "8b", 0.0282, 0.0856, 0.0553]}, "series": ["Guests on N's site in Si2CN4 (Aea2)", "Br on N's site in different crystals"], "results": {"r²SCAN": {"method": {"name": "r²SCAN supercell at one k-point, searched from several starting structures in PBEsol, corrected for its size, and set against HSE06's band edges, with the energies of the states that are stable or nearly so from a larger supercell of 168 atoms", "program": "VASP 6.6.1 for the supercells and the alignment of the band edges, and our DFT code for the host's permittivities, gap in HSE06 and competing phases, with our own scripts for the search, the relaxations and the size correction", "known_error": "As it's run here, against 16 measured levels of s and p elements on a site (12 in Si or Ge), this method was 0.09 eV off on average, or 7% of the gap (34% at worst), where guessing mid-gap is 31% off. That passed our mark. It gave no value for 2 more. The tests of the method as it's run here weren't blind: the calculation, and our rules for which values count, were refined after results on those cases had been seen, though nothing was fitted to them. Formation energies were checked only for 8 interstitial 3d metals in Si, and were 0.43 eV (16%) from measured ones on average, and mostly too low.", "formation_energies": "They are VASP's, all lowered by 0.08 eV, which is our DFT code's difference from it on single points at a charge of 0, each with its own elements. That is because VASP's PAW files here are lighter."}, "values": {"host_band_gap_in_HSE06_eV": 5.77, "stable_charges": [2, 0], "further_charges_may_be_stable": true, "transition_levels": [{"charges": "+2/0", "above_valence_band_eV": 0.57, "below_conduction_band_eV": 5.21}], "formation_energy_with_fermi_level_at_valence_band_top_eV": {"+2": 2.09, "+1": 2.69, "0": 3.22}, "formation_energy_with_fermi_level_in_mid_gap_eV": 3.22, "growth_for_these_energies": {"chemical_potentials_from_elements_at_0_K_eV": {"Br": -1.08, "N": 0.0}, "in_equilibrium_with": ["the phases into which the crystal would decompose, in its place", "Br₂ gas at 1000 K and 1 bar"]}, "capture_of_a_carrier": {"charge_before": 2, "captures": "electron", "zero_phonon_line_eV": 5.17, "relaxation_energy_eV": 3.16, "mean_phonon_energy_meV": null, "huang_rhys_factor": null, "classical_barrier_to_nonradiative_capture_eV": null, "emission_peak_if_radiative_eV": 2.01, "emission_width_at_300_K_eV": null}}, "bader_charges": {"method": "Bader's partition of r²SCAN's density in our DFT code, on VASP's structures and spins, in units of e. They are usually much smaller than formal charges.", "by_the_cell's_charge": {"+2": {"guest": 0.44, "atom_that_it_replaces": -1.81, "nearest_neighbours": [{"element": "C", "count": 1, "mean_charge": 1.01, "in_the_perfect_crystal": 1.94}]}, "0": {"guest": -0.72, "atom_that_it_replaces": -1.81, "nearest_neighbours": [{"element": "Si", "count": 1, "mean_charge": 3.12, "in_the_perfect_crystal": 3.25}]}}}, "second_code": {"method": "Our DFT code repeated the stable states in r²SCAN as single points on VASP's structures and spins, with its own PAW files and its own energies of the elements. It then searched each for a lower electronic state, with the spin free and the atoms held. The structures, the band edges, any change in a larger supercell and any hydrogen-like estimate are taken from the first calculation, so those aren't checked.", "levels_above_valence_band": {"(+2/0)": {"VASP_eV": 0.57, "dft_eV": 0.6, "difference_as_percent_of_the_gap": 0.5}}, "formation_energy_from_the_elements_in_mid_gap": {"VASP_eV": 2.22, "dft_eV": 2.14, "difference_as_percent": -3.6}, "search_by_charge": {"+2": "It found no state more than 0.05 eV lower.", "0": "It found no state more than 0.05 eV lower."}}, "g0w0": {"method": "Our DFT code ran G₀W₀ from r²SCAN, without spin–orbit coupling, on the host's own cell, with a k-mesh of 3×3×3, and on the defect's closed shells, with the supercell's 84 sites and one k-point. A closed shell's quasiparticle gives the level with the atoms held, and our own code corrects that for the cell's size, taking its charge as a point. VASP's energy of the relaxation that follows is added where an electron leaves, and subtracted where one arrives. A level that takes several electrons at once is the mean of its steps. These levels weren't converged in the cell's size or checked against measurements, and a d or f level can depend strongly on the functional from which G₀W₀ starts.", "host's_gap_eV": 7.07, "levels": {"(+2/0)": {"r²SCAN's_level_as_percent_of_HSE06's_gap": 10, "no_value_in_G₀W₀": "Some of the charge went to a band."}}}}, "HSE06": {"method": {"name": "HSE06 supercell at one k-point, with the atoms relaxed from where r²SCAN left them after a search in PBEsol, and corrected for its size, with r²SCAN's changes of energy in a larger supercell of 168 atoms", "program": "Our DFT code, after the semilocal runs in VASP 6.6.1, with our own scripts for the search, the relaxations and the size correction", "known_error": "As it's run here, against 18 measured levels of s and p elements on a site (13 in Si or Ge), this method was 0.08 eV off on average, or 9% of the gap (36% at worst), and mostly too high, where guessing mid-gap is 32% off. That passed our mark. The tests of the method as it's run here weren't blind: the calculation, and our rules for which values count, were refined after results on those cases had been seen, though nothing was fitted to them."}, "values": {"host_band_gap_eV": 5.78, "stable_charges": [2, 0], "further_charges_may_be_stable": true, "transition_levels": [{"charges": "+2/0", "above_valence_band_eV": 0.58, "below_conduction_band_eV": 5.2}]}}, "DD-RSH-CAM": {"method": {"name": "DD-RSH-CAM supercell at one k-point, with the atoms relaxed from where r²SCAN left them after a search in PBEsol, and corrected for its size, with r²SCAN's changes of energy in a larger supercell of 168 atoms", "program": "Our DFT code, after the semilocal runs in VASP 6.6.1, with our own scripts for the search, the relaxations and the size correction", "known_error": "As it's run here, against 16 measured levels of s and p elements on a site (13 in Si or Ge), this method was 0.10 eV off on average, or 10% of the gap (42% at worst), and mostly too high, where guessing mid-gap is 31% off. That passed our mark. It gave no value for 2 more. The tests of the method as it's run here weren't blind: the calculation, and our rules for which values count, were refined after results on those cases had been seen, though nothing was fitted to them."}, "values": {"host_band_gap_eV": 7.46, "stable_charges": [2, 0], "further_charges_may_be_stable": true, "transition_levels": [{"charges": "+2/0", "above_valence_band_eV": 1.42, "below_conduction_band_eV": 6.04}]}}}, "agreement": "The functionals r²SCAN, HSE06 and DD-RSH-CAM agree that this defect can turn positive (a donor level), and that it is stable at a charge of +2 and 0. A level counts here however deep it is, and needn't dope the crystal. Further charges may be stable in each. The one level that can be compared is (+2/0): r²SCAN, HSE06 and DD-RSH-CAM put it 10%, 10% and 19% of the way up their gaps, and differ by 9% of the gap. These results aren't independent: the hybrids start from r²SCAN's structures and spins, or from each other's, and try no other charge, and r²SCAN takes HSE06's band edges.", "formation_energy_from_the_elements_in_mid_gap": {"about": "The guest comes from its element at 0 K, and any atom that it replaces returns to its own, so no compound limits their chemical potentials. The Fermi level is in the middle of HSE06's gap, and each method has its own lowest charge there. The elements have r²SCAN's structures and magnetic orders in each method, but for weak moments and moves worth under 0.05 eV, and any change that r²SCAN found in a larger supercell is added in each. Unless it's noted otherwise, the r²SCAN and rev-vdW-DF2 values are VASP's, shifted by our DFT code's difference from it on single points in r²SCAN. The HSE06 value comes from the same code and supercells as its levels, with no dispersion forces. The rev-vdW-DF2 value comes from single points in VASP on r²SCAN's structures and spins, at each charge within 0.5 eV of the lowest in r²SCAN. HSE06's and rev-vdW-DF2's formation energies haven't been checked against measurements.", "r²SCAN": {"program": "VASP, shifted towards our DFT code", "charge": 0, "energy_eV": 2.14}, "HSE06": {"program": "our DFT code", "charge": 0, "energy_eV": 2.15, "by_charge_with_fermi_level_at_valence_band_top_eV": {"+2": 0.98, "0": 2.15}}, "rev-vdW-DF2": {"program": "VASP, shifted towards our DFT code", "charge": 0, "energy_eV": 2.05}, "agreement": {"on_the_sign": "they agree", "spread_eV": 0.1, "spread_as_percent_of_the_mean_size": 5}}, "explaining_quantities": {"about": "These are for the first supercell, and the charges that came out stable, except those whose energy is only an estimate. Each functional relaxes from the last one's structure, and stops once it's predicted to gain under 8 meV more (16 in r²SCAN, after its first step), so distances may be a few hundredths of an Å off its own minimum, or still the last one's. One k-point can split bonds that should be equal, by as much as 6% for a soft centre in a narrow gap, and so a splitting of that size doesn't show a real distortion. A guest's move off its site may be false too. Orbitals are Kohn–Sham ones at the supercell's one k-point, which misses the band edges, and count from that functional's own valence-band top with no correction for the cell's charge, so they aren't transition levels. The nearest atoms needn't all be bonded.", "host_band_edges_on_r²SCAN's_structure_with_the_mean_potentials_aligned": {"r²SCAN": {"valence_band_top_eV": 0.0, "conduction_band_bottom_eV": 4.94}, "HSE06": {"valence_band_top_eV": -0.61, "conduction_band_bottom_eV": 5.17}}, "host_static_permittivity_in_r²SCAN_principal_values": [5.0, 5.1, 8.9], "r²SCAN": {"moments_and_shares": "within VASP's atomic spheres", "nearest_atoms_of_the_replaced_atom_Å": {"C": [1.21]}, "by_charge": {"+2": {"nearest_atoms_Å": {"C": [1.74]}, "guest_off_its_site_Å": 1.68, "largest_move_of_a_host_atom_Å": 0.81, "the_cell's_moment_μB": 0, "highest_filled_orbital": {"eV": -0.1, "percent_on_the_guest": 0}, "lowest_empty_orbital": {"eV": 3.24, "percent_on_the_guest": 14}}, "0": {"nearest_atoms_Å": {"Si": [2.21]}, "guest_off_its_site_Å": 0.82, "largest_move_of_a_host_atom_Å": 1.61, "the_cell's_moment_μB": 0, "highest_filled_orbital": {"eV": 0.14, "percent_on_the_guest": 40}, "lowest_empty_orbital": {"eV": 5.0, "percent_on_the_guest": 1}}}}, "HSE06": {"moments_and_shares": "Hirshfeld's and Voronoi's, in our DFT code", "nearest_atoms_of_the_replaced_atom_Å": {"C": [1.2]}, "by_charge": {"+2": {"nearest_atoms_Å": {"C": [1.74]}, "guest_off_its_site_Å": 1.66, "largest_move_of_a_host_atom_Å": 0.81, "the_cell's_moment_μB": 0, "highest_filled_orbital": {"eV": -0.11, "percent_on_the_guest": 0}, "lowest_empty_orbital": {"eV": 4.32, "percent_on_the_guest": 12}}, "0": {"nearest_atoms_Å": {"Si": [2.17]}, "guest_off_its_site_Å": 0.79, "largest_move_of_a_host_atom_Å": 1.59, "the_cell's_moment_μB": 0, "highest_filled_orbital": {"eV": 0.14, "percent_on_the_guest": 36}, "lowest_empty_orbital": {"eV": 5.9, "percent_on_the_guest": 0}}}}, "DD-RSH-CAM": {"moments_and_shares": "Hirshfeld's and Voronoi's, in our DFT code", "nearest_atoms_of_the_replaced_atom_Å": {"C": [1.19]}, "by_charge": {"+2": {"nearest_atoms_Å": {"C": [1.73]}, "guest_off_its_site_Å": 1.6, "largest_move_of_a_host_atom_Å": 0.78, "the_cell's_moment_μB": 0, "highest_filled_orbital": {"eV": -0.11, "percent_on_the_guest": 0}, "lowest_empty_orbital": {"eV": 5.96, "percent_on_the_guest": 14}}, "0": {"nearest_atoms_Å": {"Si": [2.18]}, "guest_off_its_site_Å": 0.76, "largest_move_of_a_host_atom_Å": 1.57, "the_cell's_moment_μB": 0, "highest_filled_orbital": {"eV": 0.2, "percent_on_the_guest": 41}, "lowest_empty_orbital": {"eV": 7.57, "percent_on_the_guest": 1}}}}}, "structure": {"host": {"relaxed_in": "r²SCAN", "relaxed_by": "our DFT code", "cell": {"a": 5.467, "b": 13.926, "c": 4.85}, "sites": [["Si", "8b", 0.097, 0.2023, 0], ["C", "4a", 0, 0, 0.0491], ["N", "8b", 0.0282, 0.0856, 0.0553], ["N", "8b", 0.1257, 0.228, 0.6543]], "starting_structure": "a calculated one from the Materials Project"}, "defect_in_r²SCAN": {"supercell_vectors_Å": [[10.935, 0.0, 0.0], [5.467, -6.963, -7.274], [5.467, 6.963, -7.274]], "the_16_nearest_atoms_from_the_guest_by_charge_Å": {"+2": [["C", -0.13, -1.39, -1.04], ["N", 0.79, 2.22, 1.25], ["N", -0.11, -2.33, -1.71], ["N", 2.92, 0.39, 0.81], ["C", -2.8, -0.99, 0.74], ["Si", 2.38, 1.97, 0.56], ["N", -3.03, 0.19, 0.85], ["C", 2.95, -0.82, 0.76], ["N", 0.27, 0.26, 3.18], ["N", -0.6, 2.94, -1.13], ["Si", 0.76, 2.46, -1.94], ["C", 0.08, -0.93, 3.18], ["Si", -0.46, 3.25, 0.58], ["N", -2.5, -2.16, 0.65], ["N", 2.2, 2.31, -1.14], ["Si", 0.62, 1.89, 2.95]], "0": [["Si", 1.11, 1.87, -0.39], ["C", 2.02, -1.98, -0.15], ["N", 1.09, -2.71, -0.21], ["N", -0.01, 2.98, 0.34], ["N", 1.35, 2.08, -2.08], ["C", -2.14, -1.11, 2.28], ["N", 2.66, 1.99, 0.34], ["N", -2.43, 0.06, 2.32], ["N", -2.24, 0.08, -2.59], ["C", -2.03, -1.1, -2.6], ["N", -2.75, 2.1, 0.34], ["Si", -1.58, 3.13, -0.41], ["N", -1.38, 2.7, -2.07], ["N", 1.32, 2.05, 2.76], ["Si", 0.1, 3.07, 2.06], ["Si", -2.64, 1.7, 2.01]]}}}, "notes": {"on all the methods": ["Charges from +2 to 0 were calculated, in a supercell of 84 atoms whose images lie 10.9 Å apart. There, at one mean-value k-point, away from Γ, VASP relaxed 88 defect structures with PBEsol, and then, with r²SCAN, the best at each charge that the defect held. A relaxation stops, often at its first step in the second functional, once it is predicted to gain under 4 meV more in the first or 8 meV in the second (16 after its first step), and that gain is counted. One that runs out of steps may have up to 50 meV left. The size correction (after Kumagai and Oba) uses a static permittivity of 5.0 to 8.9 by axis. Of the structures in PBEsol, 36 began from random distortions on the reported site, at charges of +2, +1 and 0. Where PBEsol left other forms near the best there, the lowest few were relaxed in r²SCAN too. Last, four in PBEsol began from the best structure of a nearby charge. That stage, with its finds carried to nearby charges, lowered the first supercell's own state by 0.11 eV at +2. Each of two sites of N had its own search through the charges. The numbers here are for the site N1, on which the defect costs least in r²SCAN, to within 0.05 eV, at a charge of 0.", "No run was made at a negative charge, since the search stops where PBEsol shows no level of the defect's own for more electrons, so such a state isn't ruled out.", "The levels on the other site are only for information, and are from r²SCAN's energies in the first supercell, counted from HSE06's valence-band top. On N2 it costs 2.13 eV more in mid-gap, and has (+2/0) at 1.94 eV; (0/−2) at 4.30 eV.", "Only the nearest neighbours are listed, so longer bonds may be left out.", "An element's sites are numbered in the order in which the structure lists them.", "Every value leaves out spin–orbit coupling, which in r²SCAN hardly changes the host's gap.", "The host was relaxed with its symmetry kept. On a coarser k-mesh that both codes took, VASP's gap with the supercell's PAW files differs from our DFT code's in HSE06 by +0.001 eV (+0.0%), and in DD-RSH-CAM by +0.026 eV (+0.4%).", "DD-RSH-CAM's share of exact exchange comes from the electronic permittivity in r²SCAN, and wasn't made self-consistent. Fitted to the screening in the random-phase approximation on r²SCAN's bands, its inverse range is 1.31 Å⁻¹.", "The search can still miss a lower structure. In 91 settled defects of a random sample, twelve further random starting structures at each charge that they held lowered the least energy at some Fermi level by over 0.1 eV in 11, in r²SCAN's first supercell. The median of those falls was 0.4 eV (17% of the gap), and the largest 1.9 eV. Counting unstable charges too, 27 of 424 states fell by over 0.1 eV. This record's values include no such further random structures.", "At a charge of +2, the stage with random starts replaced the search's earlier state, for a gain of under 0.5 eV. That earlier state didn't go on to any larger supercell or hybrid, where it could be the lower. ", "To scale any error here, 0.1 eV is 1.7% of this crystal's gap in HSE06. The tests and other runs of ours that the methods' notes cite mostly used earlier builds of the programs."], "on r²SCAN": ["Aligned by the mean electrostatic potential, HSE06's valence-band top lies 0.61 eV below r²SCAN's, and its conduction-band bottom 0.23 eV above r²SCAN's, whose gap is 4.94 eV with the supercell's settings. Unless it is said below, a deep level stays put while those edges move, so its depth changes by that edge's shift.", "With r²SCAN, VASP also relaxed the states that are stable or nearly so in a larger supercell, of 168 atoms whose images lie 13.9 Å apart, and corrected them likewise. That changed their energies by +0.03 eV at +2, +0.01 eV at +1 and −0.01 eV at 0. The results include those changes, while the structures and the relaxation that follows a capture are the first cell's. Any other charge takes the change of the nearest one that was repeated. Counting from the valence-band top, the first cell alone gave (+2/0) at 0.58 eV.", "The level (+2/0) takes more than one electron at once, but there the charge +1 lies 0.04 eV higher, so near that a negative U isn't shown.", "At a charge of +2, it has 1 C at 1.74 Å, where N had 1 C at 1.20 Å and 1 Si at 1.69 Å (of which 1 Si is now 3.22 Å away), and lies 1.7 Å off the site, and one C atom has moved 0.8 Å away from the defect's site. At a charge of 0, it has 1 Si at 2.21 Å, where N had 1 C at 1.20 Å and 1 Si at 1.69 Å (of which 1 C is now 2.83 Å away), and lies 0.8 Å off the site, and one C atom has moved 1.6 Å away from the defect's site.", "By these energies the crystal can't form from N₂ at 1000 K and 1 bar (−1.03 eV for N), so, of the growths that its competing phases allow, the one that needs the least of that gas is taken, whether or not it is the best. These energies put the crystal 82 meV per atom above its competing phases of other formulas, so it is taken as level with them, which narrows the chemical potentials' range or fixes them.", "At a charge of +2 the defect can capture an electron from the conduction-band bottom, which frees 5.17 eV. The atoms then move, by 13.0 amu^½ Å in mass-weighted distance, and give 3.16 eV to phonons, so the emission peaks at 2.01 eV. Of that relaxation, 0.24 eV is the correction for the cell's size, mostly for the ions' polarisation beyond it. The motion and its forces are only those within the cell. Any error in HSE06's gap passes into these energies. So this capture's relaxation may include a step from one well to another, which one pair of parabolas doesn't describe, and no phonon energy, Huang–Rhys factor, barrier or width is given. This capture is at the level (+2/+1), 0.61 eV above the valence-band top and 5.17 eV below the conduction-band bottom. That isn't among the levels above, since the state at a charge of +1 misses being stable by 0.04 eV where it comes nearest. In that state, with one unpaired electron and 71% of the atoms' spin on one Br and one C, it has 1 C at 2.15 Å and 1 Si at 2.33 Å, where N had 1 C at 1.20 Å and 1 Si at 1.69 Å, and lies 0.8 Å off the site, and one C atom has moved 0.9 Å away from the defect's site. The electron is taken from its band's edge, though by this method it first traps itself in this crystal, by 1.38 eV, which would lower the zero-phonon line by as much. In our tests of an earlier version of this method in GaN, emission peaks were 0.15 to 0.9 eV too low, or 4 to 26% of its gap.", "No growth is in equilibrium with so unstable a crystal. ", "The supercell's shape and volume were held, and the strain around this Br reaches its images, so the formation energies may be too high or too low.", "The level (+2/0) lies inside r²SCAN's own valence band, and would leave the gap if it moved with that edge to HSE06's. HSE06 often makes so wide a gap too narrow, by a few tenths of an eV or, in the widest, by over 2 eV, so levels may lie further from one edge or both than is given, and one just inside the true gap may be missed. The edges' error also passes into the formation energies of charged states, and of those with a shallow or localised carrier.", "The chemical potentials rest on energies at 0 K in r²SCAN, by our DFT code, of the elements, the host and any competing phases, each relaxed within its symmetry and searched for lower magnetic states in small cells. Those phases were picked from lists of known and predicted crystals by earlier calculations and learned potentials' estimates, so one may have been missed. Unmeasured cells that seem to be only the host with a little of the guest weren't counted."], "on HSE06": ["Our DFT code then relaxed the perfect cell and three of the defect's structures in HSE06, on the same lattice. The perfect cell's atoms moved by up to 0.01 Å, which gained 0.07 eV, and the defect's structures were given the same moves beforehand. The valence-band top and the gap of 5.78 eV are HSE06's by our DFT code for the crystal's own cell, whose atoms were relaxed likewise, but on a k-mesh and with its symmetry kept. That widened the gap by 0.01 eV.", "At each structure's end our DFT code searched for a lower electronic state, with the net spin free. The atoms were held in that search, so it can miss a state that is lower only once they have moved. For the states that count it found none more than 0.03 eV lower.", "With r²SCAN, VASP also relaxed the states that are stable or nearly so in a larger supercell, of 168 atoms whose images lie 13.9 Å apart, and corrected them likewise. That changed their energies by +0.03 eV at +2, +0.01 eV at +1 and −0.01 eV at 0. HSE06 wasn't run in that cell, and its energies at those charges are given the same changes. Any other charge takes the change of the nearest one that was repeated.", "As the Fermi level rises through the gap, the defect's charge goes from +2 to 0. (+2/0) lies 0.58 eV above the valence-band top and 5.20 eV below the conduction-band bottom. It takes more than one electron at once (negative U), and there the charge +1 lies 0.12 eV higher. No negative state was found to be stable in the gap.", "Counting from the valence-band top, the study from r²SCAN's energies, in HSE06's gap of 5.77 eV on r²SCAN's structure, has (+2/0) at 0.57 eV.", "At a charge of +2, it has 1 C at 1.74 Å, where N had 1 C at 1.20 Å and 1 Si at 1.69 Å (of which 1 Si is now 3.19 Å away), and lies 1.7 Å off the site, and one C atom has moved 0.8 Å away from the defect's site. At a charge of 0, it has 1 Si at 2.17 Å, where N had 1 C at 1.20 Å and 1 Si at 1.69 Å (of which 1 C is now 2.82 Å away), and lies 0.8 Å off the site, and one C atom has moved 1.6 Å away from the defect's site.", "The defect's own relaxation in HSE06 gained 0.02 eV at +2, 0.04 eV at +1 and 0.02 eV at 0.", "The following capture's numbers are only for information, and aren't settled, since one of its two states isn't counted as stable. At a charge of +2 the defect can capture an electron from the conduction-band bottom, which frees 5.08 eV. The atoms then move, by 12.7 amu^½ Å in mass-weighted distance, and give 3.22 eV to phonons, so the emission peaks at 1.86 eV. Of that relaxation, 0.23 eV is the correction for the cell's size, mostly for the ions' polarisation beyond it. The motion and its forces are only those within the cell. Any error in HSE06's gap passes into these energies. So this capture's relaxation may include a step from one well to another, which one pair of parabolas doesn't describe, and no phonon energy, Huang–Rhys factor, barrier or width is given. This capture is at the level (+2/+1), 0.70 eV above the valence-band top and 5.08 eV below the conduction-band bottom. That isn't among the levels above, since the state at a charge of +1 misses being stable by 0.12 eV where it comes nearest. In that state, with one unpaired electron and 73% of the atoms' spin on one Br and one C, it has 1 C at 2.09 Å and 1 Si at 2.33 Å, where N had 1 C at 1.20 Å and 1 Si at 1.69 Å, and lies 0.8 Å off the site, and one C atom has moved 0.9 Å away from the defect's site.", "HSE06 often makes so wide a gap too narrow, by a few tenths of an eV or, in the widest, by over 2 eV, so levels may lie further from one edge or both than is given, and one just inside the true gap may be missed."], "on DD-RSH-CAM": ["Our DFT code then relaxed the perfect cell and three of the defect's structures in DD-RSH-CAM, on the same lattice. The perfect cell's atoms moved by up to 0.05 Å, which gained 0.36 eV, and the defect's structures were given the same moves beforehand. The valence-band top and the gap of 7.46 eV are DD-RSH-CAM's by our DFT code for the crystal's own cell, whose atoms were relaxed likewise, but on a k-mesh and with its symmetry kept. That widened the gap by 0.04 eV. DD-RSH-CAM's share of exact exchange falls from 100% at short range to 30% at long range, which is the inverse of the crystal's electronic permittivity, and is half way between at 0.4 Å.", "At each structure's end our DFT code searched for a lower electronic state, with the net spin free. The atoms were held in that search, so it can miss a state that is lower only once they have moved. For the states that count it found none more than 0.03 eV lower.", "With r²SCAN, VASP also relaxed the states that are stable or nearly so in a larger supercell, of 168 atoms whose images lie 13.9 Å apart, and corrected them likewise. That changed their energies by +0.03 eV at +2, +0.01 eV at +1 and −0.01 eV at 0. DD-RSH-CAM wasn't run in that cell, and its energies at those charges are given the same changes. Any other charge takes the change of the nearest one that was repeated.", "As the Fermi level rises through the gap, the defect's charge goes from +2 to 0. (+2/0) lies 1.42 eV above the valence-band top and 6.04 eV below the conduction-band bottom. It takes more than one electron at once (negative U), and there the charge +1 lies 0.12 eV higher. No negative state was found to be stable in the gap.", "Counting from the valence-band top, the study from r²SCAN's energies, in HSE06's gap of 5.8 eV, has (+2/0) at 0.57 eV. That puts (+2/0) 5.21 eV below HSE06's conduction-band bottom.", "At a charge of +2, it has 1 C at 1.73 Å, where N had 1 C at 1.19 Å and 1 Si at 1.69 Å (of which 1 Si is now 3.17 Å away), and lies 1.6 Å off the site, and one C atom has moved 0.8 Å away from the defect's site. At a charge of 0, it has 1 Si at 2.18 Å, where N had 1 C at 1.19 Å and 1 Si at 1.69 Å (of which 1 C is now 2.79 Å away), and lies 0.8 Å off the site, and one C atom has moved 1.6 Å away from the defect's site.", "The defect's own relaxation in DD-RSH-CAM gained 0.13 eV at +2, 0.11 eV at +1 and 0.16 eV at 0.", "The following capture's numbers are only for information, and aren't settled, since one of its two states isn't counted as stable. At a charge of +2 the defect can capture an electron from the conduction-band bottom, which frees 5.92 eV. The atoms then move, by 11.9 amu^½ Å in mass-weighted distance, and give 3.34 eV to phonons, so the emission peaks at 2.58 eV. Of that relaxation, 0.25 eV is the correction for the cell's size, mostly for the ions' polarisation beyond it. The motion and its forces are only those within the cell. Any error in DD-RSH-CAM's gap passes into these energies. So this capture's relaxation may include a step from one well to another, which one pair of parabolas doesn't describe, and no phonon energy, Huang–Rhys factor, barrier or width is given. This capture is at the level (+2/+1), 1.54 eV above the valence-band top and 5.92 eV below the conduction-band bottom. That isn't among the levels above, since the state at a charge of +1 misses being stable by 0.12 eV where it comes nearest. In that state, with one unpaired electron and 76% of the atoms' spin on one Br and one C, it has 1 C at 2.08 Å and 1 Si at 2.34 Å, where N had 1 C at 1.19 Å and 1 Si at 1.69 Å, and lies 0.7 Å off the site, and one C atom has moved 0.8 Å away from the defect's site."]}, "run_times": ["HSE06 single point, with a search for lower states, in our DFT code, 2 runs (84 atoms): 262 to 764 s each on 8 vCPUs (AMD EPYC, Intel Xeon).", "HSE06 relaxation, with a search for lower states, in our DFT code, 4 runs (84 atoms): 236 to 609 s each on 8 vCPUs (AMD EPYC).", "HSE06 band edges of the host in our DFT code (14 atoms): 15 s on 16 vCPUs (AMD EPYC).", "HSE06 relaxation of the host's own cell in our DFT code (14 atoms): 46 s on 8 vCPUs (Intel Xeon).", "HSE06 band edges of the host in our DFT code (14 atoms): 40 s on 8 vCPUs (AMD EPYC).", "DD-RSH-CAM single point, with a search for lower states, in our DFT code, 2 runs (84 atoms): 283 to 764 s each on 8 vCPUs (AMD EPYC, Intel Xeon).", "DD-RSH-CAM relaxation, with a search for lower states, in our DFT code, 4 runs (84 atoms): 471 to 951 s each on 8 vCPUs (AMD EPYC).", "DD-RSH-CAM band edges of the host in our DFT code (14 atoms): 22 s on 16 vCPUs (AMD EPYC).", "DD-RSH-CAM relaxation of the host's own cell in our DFT code (14 atoms): 86 s on 8 vCPUs (AMD EPYC).", "DD-RSH-CAM band edges of the host in our DFT code (14 atoms): 120 s on 8 vCPUs (Intel Xeon).", "HSE06 single point of a reference in our DFT code, 2 runs (2 to 4 atoms): 8 to 24 s each on 8 vCPUs (AMD EPYC).", "r²SCAN single point, with a search for lower states, in our DFT code, 3 runs (84 atoms): 35 to 80 s each on 8 vCPUs (AMD EPYC, Intel Xeon).", "r²SCAN single point of a reference in our DFT code, 2 runs (2 to 4 atoms): 3 to 4 s each on 8 vCPUs (AMD EPYC).", "G₀W₀ of the host in our DFT code (14 atoms): 20 s on 16 vCPUs (Intel Xeon).", "G₀W₀ of a doped supercell in our DFT code, 2 runs (84 atoms): 121 to 178 s each on 16 vCPUs (Intel Xeon)."]}